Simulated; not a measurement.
{"formula": "Ca2AgAu2", "space_group": "Immm", "property": "plasma frequency and Fermi velocity", "method": {"name": "r²SCAN", "program": "The DFT code and BoltzTraP2 26.3.1", "known_error": "In our tests on 28 metals, its plasma frequencies missed the measured ones by 13% in the median and were mostly too high, most of all in the magnets Fe and FeSn, at 1.7 and 2.6 times the measured."}, "notes": ["BoltzTraP2 interpolated the bands from 1976 irreducible k-points. The sums over the Fermi surface are at 300 K, without spin–orbit coupling. The plasma frequency is Drude's, unscreened. All electrons are taken to have one mean free path λ, which isn't calculated. Correlations that make electrons heavier are left out."], "structure": {"cell": {"a": 4.258, "b": 6.577, "c": 8.382}, "sites": [["Ca", "4i", 0, 0, 0.2883], ["Ag", "2b", 0, 0.5, 0.5], ["Au", "4g", 0, 0.2871, 0]], "relaxed_in": "r²SCAN", "starting_structure": "a calculated one from the Open Quantum Materials Database"}, "values": {"plasma_frequency_eV": 5.09, "rms_fermi_velocity_1e5_m_per_s": 7.36, "resistivity_times_mean_free_path_1e-16_ohm_m2": 14.9, "lowest_plasma_frequency_eV": 4.42, "highest_plasma_frequency_eV": 6.11, "resistivity_times_mean_free_path_along_best_axis_1e-16_ohm_m2": 10.8, "resistivity_times_mean_free_path_along_worst_axis_1e-16_ohm_m2": 20.4}, "ground_state": {"method": "r²SCAN", "program": "dft", "energy_above_hull_meV_per_atom": 22, "magnetic_order": "none"}, "notes_on_the_results": {"notes": ["The plasma frequency is 6.11 eV along b, 4.58 along a and 4.42 along c, with a root mean square of 5.09. On their own k-mesh, these sums have 0.43 states per eV and atom at the Fermi level.", "The resistivity times λ is 10.8 × 10⁻¹⁶ Ω m² along b, 16.9 along a and 20.4 along c, with a harmonic mean of 14.9."]}, "run_times": {"this_property": ["r²SCAN single point with band energies, 5 runs (5 atoms, 360 k-points): from 20 s (bands at 112 k-points) to 36 s (bands at 320 k-points) on 4 vCPUs (AMD EPYC), summing to 2.1 min.", "r²SCAN single point with band energies, 3 runs (5 atoms, 360 k-points): from 12 s (bands at 988 k-points) to 17 s (bands at 749 k-points) on 16 vCPUs (AMD EPYC), summing to 42 s.", "BoltzTraP2, band interpolation and Boltzmann transport, 4 runs (5 atoms, 4 bands): from 8 s (749 irreducible k-points) to 28 s (1,976 irreducible k-points) on 4 vCPUs (AMD EPYC), summing to 57 s.", "Together these used 24 vCPU-minutes."]}}